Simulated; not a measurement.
{"film": "amorphous Ga–Zn oxide (Ga:Zn = 2:1)", "defect": "an oxygen vacancy", "series": "Oxygen vacancies in amorphous Ga–Zn oxide (Ga:Zn = 2:1), from site to site", "method": "Plane-wave PAW DFT in our DFT code, at the one k-point (¼, ¼, ¼) and at the film's own fixed lattice. r²SCAN found the structures, with the middle of a smooth cutoff at 330 eV in the searches and then at 540 eV. HSE06, DD-PBE0 and HISS are single points at those structures, at 510 eV. DD-PBE0 has 1/ε∞ = 0.313 of exact exchange, by the film's calculated ε∞, and HISS is a double range-separated hybrid. An even number of electrons was relaxed without spin, and then tested for a lower magnetic state in r²SCAN, but in the hybrids only at saddles with a narrow gap. \"HSE06, relaxed\" is no single point, but has each structure converged again in HSE06. At each charge DFT relaxed starting structures about the site, and for a full shell that stayed there a learned potential proposed more. The lowest form at the site was taken, which needn't be the lowest in the cell. Where hops were searched, it then settled, step by step, into any lower minimum that it reaches with its electrons kept, either over less than 0.2 eV or, if that minimum is no hop away, by a way no higher than its lowest hop. Values are for the settled form unless they say otherwise. A vacancy lies at that O site of the perfect film which is left over when all O are matched to those by the least movement, so it can move while trapped electrons stay on some of the same metals. An ionised one often settles at another site, and its main level then includes that move. Annealing, which wasn't done, would let an ionised one find lower sites and the glass close up further about it, and so raise its levels. A formation energy has the Fermi level at the conduction edge, counts O from ½O₂ and H from ½H₂ at rest, and has Kumagai and Oba's correction for a charge's images. A level (q/q′) is the Fermi level at which those charges tie. Levels are counted from the same method's conduction edge in the perfect cell, with its atoms at rest, so a negative one is in the gap and a positive one in the band. That edge is at Γ, from a 2×2×2 mesh. Electrons that spread over more than a quarter of the atoms are the band's, and give no value. Atoms' shares and charges, lengths and harmonic wavenumbers are r²SCAN's. A free energy adds the ideal gas and three modes for each atom that comes or goes, and no other change in the film's vibrations or edges. To see whether the glass itself had relaxed, each full shell's form was undone, with any missing O put back in the best of up to 25 holes. A form one hop away wasn't, and may include such a gain. It's the end of one of the lowest few hops, and others may end lower. In, Ga and Zn count as bonded to O within 2.65, 2.35 and 2.5 Å, and to H within 2.45, 2.2 and 2.25. A bond to O is broken or made if it passes that by 0.15 Å on both sides. Coordinates are in Å from the O, the vacant site, the H or the middle of two H.", "film's_making": "The film is modelled by 8 cubic, periodic and stoichiometric cells of 168 atoms, with no surface and no hydrogen of their own. A learned potential cooled each from a melt, at 10 K/ps from 1,900 to 700 K, at no pressure. r²SCAN relaxed the cells to zero pressure, though a cube keeps a shear stress of about 1 GPa, and aged them: it put a vacancy (neutral, and +2) or a proton at each O, or a hydride beside each metal atom, relaxed, undid that and relaxed again, and kept any form that was over 0.04 eV lower with no O–O or metal–metal bond. A wider search can still find lower ones. A sputtered or ALD film isn't made so, and its structure may differ.", "known_errors": "At 34 sites r²SCAN's search was repeated with twice the effort and another seed. Of their 60 forms, 49 kept their energy within 0.05 eV. Seven came out lower, by up to 0.4 eV (about 30% of r²SCAN's gap), and four higher, by up to 0.75. Forms in five compositions were relaxed again in cells eight times as large, in r²SCAN at the lower cutoff and with no new search. Some bare vacancies then gave their electrons to the band, and fell by 0.4 to 1.5 eV (30% of r²SCAN's gap or more), so the small cell can hold forms that a film wouldn't. They were all three neutral ones whose filled level lay within 0.3 eV of the conduction edge, three of 13 from there to 0.7, and seven of nine at +1 within 0.6, but none of 13 deeper forms. With electrons kept at the defect, 39 levels moved by 0.05 eV (root mean square; 4% of that gap), and 81 formation energies by 0.06, but 20 others, in which more than five atoms move over 0.5 Å, by 0.18 (15%). At the same structures, 16 r²SCAN levels differed in VASP by 0.04 eV, and 40 formation energies by 0.07 (root mean squares; 3 and 5% of the gap). From each method's conduction edge, 29 levels lay on average 0.57 eV higher in r²SCAN than in the RPA with G₀W₀'s edge, and 0.40 higher in HSE06 (19 and 14% of G₀W₀'s gap). DD-PBE0's and HISS's differed from the RPA's by 2 and 5% of it (root mean squares), though their gaps are 17% wider. Where the ionised vacancy barely stays at its site, how far it settles depends on the search. ", "lab_check": "We found no measured thermodynamic level or formation energy of this defect in an amorphous film, so those and their trends with composition are unchecked. In crystalline ZnO, each method makes the vacancy deep, with no stable +1 charge, as is observed. Its filled level's depth there was 32% (1.0 eV) less than its absorption peak's energy in HSE06, which misses our bar of 0.8 eV, and 9 to 11% less in DD-PBE0 and HISS. With no bar set, 53 neutral vacancies' filled levels in amorphous InGaZnO₄ were compared with the mean optical depths of states in two sorts of transistor, which were put down to vacancies only by comparison with DFT. On average HSE06's were 17 and 31% too shallow, DD-PBE0's 36 and 13% too deep, and HISS's within 15%. HSE06's gap of amorphous InGaZnO₄ is 21% under measured ones, and DD-PBE0's and HISS's are 8 to 9% over.", "cell": {"atoms": "Ga48 Zn24 O96", "side_Å": 12.94, "film's_density_g/cm³": 5.08}, "site": "cell 8, site 160 (Ga2Zn), an O that was chosen at random, apart from its cell's others", "that_O_in_the_perfect_film": {"its_metals_(and_how_many_O_each_has)": "Ga at 1.84 Å (5 O), Ga at 1.85 Å (4 O), Zn at 1.89 Å (4 O)", "Bader_charge_e": -1.3, "electron's_potential_energy_over_the_mean_at_O_eV": 0.13, "atoms_within_3.5_Å_xyz": "O 0.00 0.00 0.00; Ga 1.00 -1.52 -0.30; Ga -1.68 -0.76 0.15; Zn 0.39 1.73 -0.64; O -0.90 -2.42 -0.19; O 2.67 -0.58 -0.70; O -2.22 -0.21 1.80; O 1.07 -1.92 -2.12; O -1.27 2.52 -1.30; O 1.03 2.85 0.89; O -2.97 -0.36 -1.06; O 0.56 -1.77 2.59; O 2.58 0.54 1.97; Zn -0.94 -0.69 3.16; Ga 1.38 1.96 2.52"}, "cell's_gap_eV": {"r²SCAN": 2.05, "HSE06": 3.3, "DD-PBE0": 4.65, "HISS": 4.25, "HSE06, relaxed": 3.33}, "calculated_static_permittivity_in_the_correction": 10.4, "charges": [{"charge": "+2", "starting_structures": "29", "film's_change": {"furthest_move": "Ga by 1.17 Å", "move_over_0.5_Å": "1 Ga, 4 O and 2 Zn", "bonds_broken": "3 Zn–O", "bonds_made": "1 Ga–O and 3 Zn–O"}, "atoms_within_3.5_Å_xyz": "Zn 0.56 1.69 -0.66; Ga 0.88 -1.69 -0.29; O 1.91 -0.12 -0.60; O -0.87 -2.36 -0.19; O -2.24 -0.21 1.65; O -1.19 2.28 -1.19; O 0.51 -1.65 2.43; Ga -2.46 -1.62 0.48; O 1.00 2.67 0.95; O 1.08 -2.02 -2.10; Zn -0.99 -0.54 3.07; O 2.57 0.55 2.09; O -3.19 -0.73 -0.96", "formation_energy_eV": {"r²SCAN": 5.12, "HSE06": 5.58, "DD-PBE0": 6.86, "HISS": 6.84, "HSE06, relaxed": 5.6}, "of_which_the_images'_correction_in_r²SCAN_eV": 0.48, "a_lower_form_one_hop_away": {"hop": "the vacancy moves", "barrier_in_r²SCAN_eV": 1.1, "formation_energy_eV": {"r²SCAN": 4.79, "HSE06": 5.19, "DD-PBE0": 6.41, "HISS": 6.27, "HSE06, relaxed": 5.23}}}, {"charge": "+1", "starting_structures": "5, of which 1 gave electrons to the conduction band", "trapped_electrons": {"of_the_highest_filled_level": "Ga with 4 O has 30% (and gains 0.45 e), Zn with 3 O has 18% (and gains 0.17 e)", "closest_of_those_metals": "Ga–Zn at 3.06 Å, against 3.33 in the perfect film"}, "film's_change": {"furthest_move": "Ga by 1.27 Å", "move_over_0.5_Å": "1 Ga, 1 Zn and 2 O", "bonds_broken": "2 Zn–O", "bonds_made": "1 Ga–O and 1 Zn–O"}, "trapped_electrons'_Kohn–Sham_level_eV": {"r²SCAN": -0.93, "HSE06": -1.52, "DD-PBE0": -2.67, "HISS": -2.07, "HSE06, relaxed": -1.57}, "formation_energy_eV": {"r²SCAN": 5.06, "HSE06": 5.27, "DD-PBE0": 5.99, "HISS": 6.18, "HSE06, relaxed": 5.28}, "of_which_the_images'_correction_in_r²SCAN_eV": 0.11}, {"charge": "0", "starting_structures": "28", "trapped_electrons": {"of_the_highest_filled_level": "Ga with 3 O has 18% (and gains 0.72 e), Zn with 3 O has 15% (and gains 0.29 e), Ga with 4 O has 9% (and gains 0.28 e)", "closest_of_those_metals": "Ga–Ga at 2.57 Å, against 2.81 in the perfect film"}, "film's_change": {"furthest_move": "Zn by 0.71 Å", "move_over_0.5_Å": "1 Zn and 1 Ga", "bonds_broken": "1 Zn–O", "bonds_made": "1 Zn–O"}, "atoms_within_3.5_Å_xyz": "Ga -1.39 -0.37 0.02; Zn 0.35 1.51 -0.60; Ga 0.90 -1.48 -0.35; O -0.89 -2.27 -0.18; O 2.48 -0.42 -0.70; O -2.09 -0.01 1.69; O -1.26 2.42 -1.30; O 1.03 2.74 0.85; O 1.06 -1.92 -2.15; O -2.91 -0.30 -1.04; O 0.53 -1.66 2.65; O 2.56 0.54 2.00; Zn -0.96 -0.54 3.15; O 1.80 -2.87 0.57; O 1.72 2.50 -1.65", "trapped_electrons'_Kohn–Sham_level_eV": {"r²SCAN": -1.68, "HSE06": -2.47, "DD-PBE0": -3.66, "HISS": -3.09, "HSE06, relaxed": -2.44}, "formation_energy_eV": {"r²SCAN": 4.16, "HSE06": 4.0, "DD-PBE0": 4.16, "HISS": 4.51, "HSE06, relaxed": 4.0}, "a_lower_form_one_hop_away": {"hop": "the vacancy moves", "barrier_in_r²SCAN_eV": 1.85, "formation_energy_eV": {"r²SCAN": 3.9, "HSE06": 3.77, "DD-PBE0": 3.92, "HISS": 4.25, "HSE06, relaxed": 3.76}}}], "level_(+2/0)_from_the_conduction_edge_eV": {"r²SCAN": -0.48, "HSE06": -0.79, "DD-PBE0": -1.35, "HISS": -1.17, "HSE06, relaxed": -0.8}, "that_level_with_the_lower_forms_one_hop_away_eV": {"r²SCAN": -0.45, "HSE06": -0.71, "DD-PBE0": -1.24, "HISS": -1.01, "HSE06, relaxed": -0.73}, "stable_charge_at_the_conduction_edge,_before_any_hop": {"r²SCAN": "0", "HSE06": "0", "DD-PBE0": "0", "HISS": "0", "HSE06, relaxed": "0"}, "those_methods_agree_on_it": true, "levels_with_every_charge_at_the_chosen_site_eV": {"(+2/+1)": {"r²SCAN": -0.05, "HSE06": -0.31, "DD-PBE0": -0.86, "HISS": -0.66, "HSE06, relaxed": -0.32}, "(+1/0)": {"r²SCAN": -0.9, "HSE06": -1.27, "DD-PBE0": -1.84, "HISS": -1.67, "HSE06, relaxed": -1.28}}, "correlation_energy_U_there,_the_second_electron's_level_less_the_first's_eV": {"r²SCAN": -0.85, "HSE06": -0.96, "DD-PBE0": -0.98, "HISS": -1.01, "HSE06, relaxed": -0.97}, "note_on_the_runs": "A run of rough relaxations has up to four, with the time of all and the steps of the longest.", "run_times": ["rough r²SCAN relaxations of a search, in our DFT code, 37 runs (167 to 168 atoms): 97 to 3,418 s each on 4 vCPUs (AMD EPYC, Intel Xeon).", "relaxations with a learned potential, and not DFT, 2 runs (167 atoms): 6 to 7 s each on one shared H100.", "r²SCAN relaxation and single point, in our DFT code, 6 runs (167 to 168 atoms): 185 to 310 s each on 8 vCPUs (AMD EPYC, Intel Xeon).", "single points in HSE06, DD-PBE0, HISS, with the search for lower states, in our DFT code, 3 runs (167 to 168 atoms): 39 to 42 s each on one H100.", "HSE06 relaxation and single point, in our DFT code, 3 runs (167 to 168 atoms): 20 to 27 s each on one H100.", "single points in HSE06, DD-PBE0, HISS, with the search for lower states, in our DFT code (167 atoms): 10,217 s on 16 vCPUs (Intel Xeon).", "HSE06 relaxation and single point, in our DFT code (167 atoms): 4,070 s on 16 vCPUs (Intel Xeon).", "the molecule O₂ in each method, in our DFT code (2 atoms): 43 s on one H200.", "r²SCAN force constants by finite differences, in our DFT code (168 atoms): 166 s on 8 vCPUs (AMD EPYC).", "single points in r²SCAN, HSE06, DD-PBE0, HISS, with the search for lower states, in our DFT code (168 atoms): 124 s on one H100.", "single points in HSE06, with the search for lower states, in our DFT code (168 atoms): 38 s on one H100."]}